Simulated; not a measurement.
{"formula": "WFeSi", "space_group": "Pnma", "property": "magnetic ordering temperature, exchange couplings and magnons", "method": {"name": "r²SCAN linear response, with a classical Monte Carlo", "program": "The DFT code and UppASD 6.0.2"}, "notes": ["The spins are turned slightly, with all the electrons free to relax, and the energy is mapped on E = −Σ J e·e over pairs of unit vectors, so a positive J favours parallel spins.", "The model leaves out anisotropy, which can hold a collinear order against a small gain.", "The Curie–Weiss temperature is much rougher than an ordering temperature, and can have the wrong sign where couplings compete.", "A coupling's neighbours are the number of such pairs that an atom of its first site has, on average.", "The values leave out spin–orbit coupling.", "The remaining notes are on the crystal's structure and ground state.", "r²SCAN puts the magnetic metals Cr, Fe and Co too low in energy beside many of their compounds, so one that has been made can seem unstable, most of all where that element is among its competing phases.", "r²SCAN can give a metal moments that are too large, or that the real one lacks, and can choose the wrong order."], "caution": "Some of these results are doubtful; see the notes after them.", "structure": {"cell": {"a": 6.239, "b": 3.398, "c": 7.278}, "sites": [["W", "4c", 0.0315, 0.25, 0.1635], ["Fe", "4c", 0.1389, 0.25, 0.5625], ["Si", "4c", 0.2679, 0.25, 0.8658]], "relaxed_in": "r²SCAN", "starting_structure": "a calculated one from the Open Quantum Materials Database"}, "values": {"neel_temperature_K": null, "mean_field_temperature_K": null, "curie_weiss_temperature_K": 107, "model_keeps_the_order": false, "magnon_bandwidth_meV": null, "mean_spins_with_what_they_induce_μB": {"Fe": 2.0}, "chief_couplings": [{"pair": "Fe–Fe", "distance_Å": 2.59, "neighbours": 2, "spins": "parallel", "J_meV": 61.8}, {"pair": "Fe–Fe", "distance_Å": 3.4, "neighbours": 2, "spins": "parallel", "J_meV": 0.5}, {"pair": "Fe–Fe", "distance_Å": 4.15, "neighbours": 2, "spins": "opposed", "J_meV": -4.6}, {"pair": "Fe–Fe", "distance_Å": 4.25, "neighbours": 4, "spins": "opposed", "J_meV": -2.8}, {"pair": "Fe–Fe", "distance_Å": 5.36, "neighbours": 4, "spins": "opposed", "J_meV": -3.4}, {"pair": "Fe–Fe", "distance_Å": 5.52, "neighbours": 2, "spins": "opposed", "J_meV": -5.7}, {"pair": "Fe–Fe", "distance_Å": 6.8, "neighbours": 2, "spins": "parallel", "J_meV": 5.1}, {"pair": "Fe–Fe", "distance_Å": 6.86, "neighbours": 2, "spins": "parallel", "J_meV": -8.0}]}, "ground_state": {"method": "r²SCAN", "program": "dft", "energy_above_hull_meV_per_atom": 94, "magnetic_order": "antiferromagnetic"}, "notes_on_the_results": {"notes": ["In this calculation it is a metal.", "All of one atom's couplings add up to: Fe +143 meV. In such a sum each counts as positive where it favours this order. The model fades them out between 12 and 24 Å, and each sum is of the faded ones, though the chief couplings are given whole. In the model, parallel spins lie 58 meV per spin above this order, with the structure held.", "Cooled in UppASD, the model ends in another collinear order, 16 meV per spin below this order. That gain is 18.7% of the cooled state's energy. In that state the Fe–Fe pairs at 6.86 Å that are parallel in this order have a mean cosine of −1.00, and the Fe–Fe pairs at 8.03 Å that are parallel in this order have a mean cosine of −1.00.", "In a classical Monte Carlo (UppASD) the cooled state orders at 407 K, against 680 K in mean field. Since that state isn't the collinear order that was calculated, neither of its temperatures is given as a value. Couplings from small turns may not hold so far from the calculated order, so they suggest only that turning some spins would lower it.", "The response is on a k-mesh of 720 points, with a smearing of 0.1 eV.", "A metal's distant couplings converge slowly. In our test on 142 metals of up to 16 atoms, by the force theorem, a k-mesh 1.5 times as fine, with the couplings faded out by 36 Å, changed the mean-field temperature by a median 1%. It changed those stiffnesses and magnon speeds that we would give as values by a median 3%, and one in ten by over 14%, and it reversed the order's stability against small turns in 9 of the metals.", "The remaining notes are on the crystal's structure and ground state.", "The crystal lies 94 meV per atom above another structure of this formula, one from our own calculations in space group Cmcm."]}, "run_times": {"this_property": ["r²SCAN single point (12 atoms, 108 k-points, spin-polarised, light settings): 13 s on 4 vCPUs (AMD EPYC).", "r²SCAN single point with exchange couplings (12 atoms, 720 k-points, spin-polarised): 7.9 min on 16 vCPUs (Intel Xeon).", "UppASD, classical Heisenberg Monte Carlo temperature scan with the model's ground state (4 spins and 3,016 couplings per cell, supercells of some thousands of spins): 7.0 min on 4 vCPUs (AMD EPYC).", "Together these used 2.6 vCPU-hours."]}}